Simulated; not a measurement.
{"formula": "CrGeOS", "space_group": "Amm2", "property": "band gap", "method": {"name": "HSE06, without phonons or spin–orbit coupling", "program": "dft", "known_error": "In our tests HSE06 left no gap in two magnets that are measured to have one of about 1 eV or more."}, "notes": ["The calculation keeps the crystal's symmetry, so it could miss a gap that needs orbitals or charges to order, or atoms to pair.", "The remaining notes are on the crystal's structure and ground state.", "Without a U, r²SCAN+rVV10 can turn an insulating sulfide or selenide with moments into a metal, as r²SCAN did GaV₄S₈ in our tests, though most such metals had no gap in HSE06 either.", "r²SCAN+rVV10 can give a metal moments that are too large, or that the real one lacks, and can choose the wrong order."], "caution": "The crystal's structure or ground state is in some doubt; see the notes after the results.", "structure": {"cell": {"a": 2.843, "b": 3.004, "c": 15.08}, "sites": [["Cr", "2a", 0, 0, 0], ["Ge", "2b", 0.5, 0, 0.2107], ["O", "2b", 0.5, 0, 0.089], ["S", "2b", 0.5, 0, 0.4207]], "relaxed_in": "r²SCAN+rVV10", "starting_structure": "a calculated one from the Alexandria database"}, "values": {"band_gap_eV": 0.0}, "ground_state": {"method": "r²SCAN+rVV10", "program": "dft", "energy_above_hull_meV_per_atom": 458, "band_gap_eV": 0.0, "magnetic_order": "antiferromagnetic"}, "notes_on_the_results": {"notes": ["The remaining notes are on the crystal's structure and ground state.", "Another structure of this formula, one from Alexandria in space group Cm, lies 71 meV per atom below the crystal.", "In its magnetic order, a distortion strains the crystal by up to 0.6% and shifts atoms by up to 0.03 Å, which is averaged out in the structure that is given."]}, "run_times": {"this_property": ["HSE06 single point with band energies, 2 runs (8 atoms, 128 k-points, bands at 4 k-points, spin-polarised): 43 to 49 s each on 16 vCPUs (AMD EPYC).", "PBEsol+U single point, 2 runs (8 atoms, 30 k-points, spin-polarised): 4 to 6 s each on 4 vCPUs (AMD EPYC).", "PBEsol+U search for the lowest filling of the orbitals (8 atoms, 30 k-points, spin-polarised, light settings): 12 s on 4 vCPUs (AMD EPYC).", "Together these used 26 vCPU-minutes."]}}